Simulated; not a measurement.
{"formula": "Ba2OSe", "space_group": "P4/nmm", "property": "Seebeck coefficient against doping and temperature", "of": {"carriers": "electrons"}, "method": {"name": "Boltzmann equation at a constant relaxation time, on HSE06's bands with spin–orbit coupling, as our own script fitted them to its levels and r²SCAN's", "program": "The DFT code and BoltzTraP2 26.3.1", "known_error": "In our only tests with gaps over 1 eV in r²SCAN, on three oxides and TiCoSb, whose gaps reach 2.2 eV, it fell short of all 14 measured coefficients, typically by a third. Our checks add no k-points between the lines that a note describes, so a value can occasionally be off by several times what they show, above all where many bands cross near an edge, as in a supercell."}, "notes": ["Each mass is that of one parabolic band with as many electrons and the same conductivity or Seebeck coefficient.", "The values without an axis are for grains of all orientations side by side.", "While one sign of carrier conducts, the coefficient depends on how the relaxation time changes with energy, and not on its length. The second set of values has scattering in proportion to the density of states, which in doped crystals missed measurements by more, nearly always falling short, and sometimes had the wrong sign.", "The highest power factor is sought among the dopings of 10¹⁷ to 10²¹ per cm³ that give the coefficient the carriers' own sign, and leave the Fermi level within 0.5 eV of the gap.", "Doping only moves the Fermi level in the static crystal's bands, which is crude at 10²¹ per cm³. Phonon drag and polarons are left out, and whether the crystal can be so doped or so heated isn't calculated.", "The remaining notes are on the crystal's structure and ground state.", "The gap in r²SCAN+rVV10 is typically 20 to 30% too narrow, by our tests."], "caution": "Some of these results are doubtful; see the notes after them.", "structure": {"origin_choice": 2, "cell": {"a": 4.903, "c": 9.677}, "sites": [["Ba", "2a", 0.75, 0.25, 0], ["Ba", "2c", 0.25, 0.25, 0.3445], ["O", "2c", 0.25, 0.25, 0.0948], ["Se", "2c", 0.25, 0.25, 0.6996]], "relaxed_in": "r²SCAN+rVV10", "starting_structure": "a calculated one from the Alexandria database"}, "values": {"net_doping_per_cm3": [1e+18, 1e+19, 1e+20, 1e+21], "seebeck_coefficient_microvolt_per_K": {"300 K": [-404, -214, -70, null], "600 K": [-496, -301, -127, null], "900 K": [-549, -352, -168, null]}, "seebeck_coefficient_with_scattering_by_density_of_states_microvolt_per_K": {"300 K": [-357, -170, -40, null], "600 K": [-444, -250, -86, null], "900 K": [-498, -302, -125, null]}, "seebeck_coefficient_by_axis_microvolt_per_K": {"a": {"300 K": [-405, -215, -73, null], "600 K": [-499, -304, -131, null], "900 K": [-554, -358, -173, null]}, "c": {"300 K": [-399, -208, -55, null], "600 K": [-475, -278, -90, null], "900 K": [-510, -312, -117, null]}}, "conductivity_over_relaxation_time_1e18_per_ohm_m_s": {"300 K": [0.062, 0.61, 5.7, null], "600 K": [0.059, 0.58, 5.5, null], "900 K": [0.056, 0.55, 5.3, null]}, "conductivity_over_relaxation_time_by_axis_1e18_per_ohm_m_s": {"a": {"300 K": [0.079, 0.79, 7.5, null], "600 K": [0.077, 0.76, 7.4, null], "900 K": [0.074, 0.74, 7.2, null]}, "c": {"300 K": [0.026, 0.26, 2.2, null], "600 K": [0.023, 0.23, 1.8, null], "900 K": [0.019, 0.19, 1.5, null]}}, "fermi_level_above_the_conduction_band_bottom_eV": {"300 K": [-0.06, 0.01, 0.15, null], "600 K": [-0.17, -0.04, 0.13, null], "900 K": [-0.3, -0.12, 0.1, null]}, "conductivity_mass_in_electron_masses": {"300 K": [0.46, 0.46, 0.49, null], "600 K": [0.48, 0.48, 0.51, null], "900 K": [0.51, 0.51, 0.53, null]}, "seebeck_mass_in_electron_masses": {"300 K": [0.5, 0.5, 0.52, null], "600 K": [0.51, 0.51, 0.52, null], "900 K": [0.51, 0.52, 0.52, null]}, "highest_power_factor_over_relaxation_time_1e10_W_per_m_K2_s": {"300 K": 3.3, "600 K": 8.9, "900 K": 15}, "doping_at_that_power_factor_per_cm3": {"300 K": 3e+19, "600 K": 8e+19, "900 K": 1e+20}, "seebeck_coefficient_at_that_power_factor_microvolt_per_K": {"300 K": -134, "600 K": -139, "900 K": -149}, "gap_of_these_bands_eV": 2.92}, "ground_state": {"method": "r²SCAN+rVV10", "program": "dft", "energy_above_hull_meV_per_atom": 29, "magnetic_order": "none"}, "notes_on_the_results": {"notes": ["The bands are r²SCAN's, corrected by a fit to HSE06's own levels at 51 k-points. Near the edges the fit misses a point that is left out of it by about 6 meV, on average.", "The bands have a gap of 2.92 eV, against a gap of 2.40 eV in r²SCAN with spin–orbit coupling.", "Within 0.3 eV of their bottom, the conduction bands have minima at Γ (one valley).", "The sums count the calculated bands' states within 1.2 eV of the band edges, with BoltzTraP2's limit on the Fermi function's argument (fd._FD_XMAX) set to 60. For the second set, our script finds the mean squared velocity at each energy in bins of 0.005 meV, on up to eight randomly shifted k-meshes.", "BoltzTraP2 interpolated the bands from 379 k-points that symmetry leaves distinct, and misses further points near the edges by about 1 meV. The crystal's lattice planes lie up to 9.7 Å apart, so each k-point near a band edge was put on a line of 12 across the zone, at right angles to those planes. As a check, the sums were repeated with lines of half as many, and with a Fourier series that is smoother from one line to the next, each time with other random shifts. That changes the given tables of Seebeck coefficients and conductivities by 1% or less, with a coefficient's size taken as at least 86 μV/K and at most 500.", "A null Seebeck coefficient at one doping is where the Fermi level would lie over 0.5 eV beyond the gap, which wasn't calculated."]}, "run_times": {"this_property": ["r²SCAN single point, 2 runs (8 atoms): 8 s (75 k-points) and 12 s (192 k-points) on 4 vCPUs (AMD EPYC).", "r²SCAN single point with band energies, 2 runs (8 atoms, 75 k-points): 10 s (bands at 10 k-points) and 14 s (bands at 46 k-points) on 4 vCPUs (AMD EPYC).", "r²SCAN+SOC single point with band energies, 3 runs (8 atoms, 75 k-points): from 13 s (bands at 70 k-points) to 16 s (bands at 92 k-points) on 16 vCPUs, summing to 43 s.", "r²SCAN+SOC single point with band energies, 2 runs (8 atoms, 75 k-points): 16 s (bands at 2 k-points) and 21 s (bands at 6 k-points) on 4 vCPUs (Intel Xeon).", "Gaussian-process model of a hybrid's correction to the bands, 3 runs: 1 to 2 s each on 4 vCPUs (AMD EPYC), summing to 4 s.", "HSE06+SOC single point with band energies, 2 runs (8 atoms, 18 k-points, light settings): 57 s (bands at 20 k-points) and 1.9 min (bands at 25 k-points) on 16 vCPUs.", "r²SCAN+SOC single point with band energies, 2 runs (8 atoms, 75 k-points): 52 s (bands at 138 k-points) and 53 s (bands at 139 k-points) on 16 vCPUs (Intel Xeon).", "BoltzTraP2, band interpolation and Boltzmann transport, 3 runs (8 atoms, 12 bands): from 12 s (231 irreducible k-points) to 16 s (379 irreducible k-points) on 4 vCPUs (AMD EPYC), summing to 43 s.", "BoltzTraP2, band interpolation and search for valleys (8 atoms, 12 bands, 108 irreducible k-points): 3 s on 4 vCPUs (AMD EPYC).", "Together these used 94 vCPU-minutes."]}}